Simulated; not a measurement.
{"reaction": "MnI(CO)5 → MnI(CO)4 + CO", "what": "Loss of CO from pentacarbonyliodomanganese as a neutral molecule, in the gas", "ligands": {"CO": "carbonyl"}, "about": "Each species is calculated as one uncharged molecule in vacuum, in its lowest form found, whatever its form in a real solid, liquid or vapour. Molecules are chosen to fill series, and some have never been made.", "series": ["Loss of CO from Mn(CO)5Z as a neutral molecule, in the gas"], "method": {"program": "The DFT code, in Gaussian basis sets, with all electrons and scalar relativity (X2C).", "structures": "Shapes, conformers and spins were searched with the learned potential OrbMol-v2. The lowest few of each spin were then relaxed in PBE0-D3(BJ), which also gave the harmonic vibrations. That used x2c-TZVPPall on C and H, and the energies' basis on other atoms.", "energies": "Single points on those structures, each with a search for lower electronic states, in x2c-TZVPPall (quadruple zeta from K on) with added diffuse functions, and with no counterpoise correction. Open shells are unrestricted, and so is a singlet where that lowers it. Each species has the spin that is lowest in ωB97M-V, which is the main method. ωB97M(2) is a double hybrid. Its second-order term can fail badly for a partly filled d shell, above all in the first row.", "CCSD(T)": "On restricted Hartree–Fock orbitals, in x2c-TZVPPall, plus MP2's change on going to x2c-QZVPPall with added diffuse functions. Hf to Hg instead have cc-pwCVTZ-PP and cc-pwCVQZ-PP, with core potentials. The valence is correlated, with any shells just under it, and the rest is frozen. It isn't extrapolated to a complete basis.", "thermal_terms": "An ideal gas at 1 bar, of rigid rotors with PBE0-D3(BJ)'s unscaled harmonic vibrations. The entropy of modes under about 100 cm⁻¹ is damped by Grimme's formula. Only one conformer counts, so entropies and free energies of floppy molecules are rough. All the methods share these terms, and the spin–orbit shift.", "charges_and_bond_orders": "Intrinsic charges and spin populations come from the DFT code's own form of intrinsic atomic orbitals, and bond orders are Wiberg–Mayer indices in similar orbitals.", "spin_orbit_coupling": "Its shift is that of self-consistent two-component PBE0, in a triple-zeta basis with spin–orbit core potentials on heavy atoms. A light degenerate radical has its first-order lowering instead, and a free F, Cl or Br atom has its hydride's shift plus that lowering (an atom's from the DFT code's built-in PBE atom)."}, "check_against_measurements": "On 25 measured binding enthalpies of neutral ligands (mostly CO on transition metals, and amines and ethers on group 13), ωB97M-V is off by a mean of 13 kJ/mol (12%), and misses the marks that were set beforehand. Its changes between like molecules are 52% off, and 23 of the 27 clear ones have the right sign. The other methods' mean errors are PBE0-D3(BJ) 14% (a miss), r²SCAN-D4 17% (a miss), ωB97M(2) 27% (a miss), CCSD(T) 9.9% on 18. CCSD(T)'s leaves out 2 cases with a free Cu atom or opposed spins, withheld by a rule made after this check showed that such values can be far off.", "check_of_the_search": "Of 139 random reactions that were searched again, with 2.5 times the effort and other random starts, 0 of 263 species and 2 of 32 saddles came out over 4 kJ/mol lower. The largest fall in a barrier was 41 kJ/mol (13%). The reaction enthalpies moved by a mean of 0.1 kJ/mol (0.04%). That leaves out 1 whose repeat hadn't ended.", "products_less_reactants": {"enthalpy_at_298_K_kJ_per_mol": {"ωB97M-V": 120.4, "PBE0-D3(BJ)": 133.7, "r²SCAN-D4": 139.6, "ωB97M(2)": 148.8, "CCSD(T)": 129.7}, "agreement": "The 5 values agree on its sign. They span 28 kJ/mol, or 24% of ωB97M-V's.", "its_parts_kJ_per_mol": {"ωB97M-V electronic energy": 128.0, "spin–orbit shift": -0.1, "PBE0-D3(BJ) zero-point energy": -10.7, "heating to 298 K": 3.2}, "PBE0-D3(BJ)_entropy_at_298_K_J_per_mol_K": 169, "ωB97M-V_Gibbs_energy_at_1_bar_kJ_per_mol": {"298 K": 70, "500 K": 35, "700 K": 1}, "D3(BJ)_dispersion's_part_of_PBE0's_value_kJ_per_mol": 7.4}, "the_broken_bond_in_PBE0-D3(BJ)": {"ligand": "CO", "distances_Å": {"Mn–C": 1.853}, "bond_order": 0.71, "relaxed_force_constant_N_per_m": 234, "ligand's_intrinsic_charge_e": -0.01, "ligand's_Bader_charge_e": -0.11, "electronic_energy_to_part_the_unrelaxed_fragments_kJ_per_mol": 170, "their_relaxation_afterwards_kJ_per_mol": {"the rest": -29, "the ligand": 0}}, "ceilings_on_the_rate": {"method": "A rough ceiling, as no path was searched: the equilibrium constant, times the rate at which the two products would rejoin if every collision of hard spheres 5 Å across did so, and at most kT/h. A barrier to rejoining, a change of spin or the need to line up makes the real rate lower, perhaps by powers of ten. It's the forward rate alone, in the high-pressure limit, so a small molecule at a reactor's pressure can be far slower, and a surface far faster. The rates aren't checked against measurements, and an error of 10 kJ/mol changes one 8-fold at 300 °C. The methods share their entropies, whose error can be tenfold too, and isn't in the spread.", "200 °C": {"log10_of_the_rate_per_s": {"ωB97M-V": 5.5, "PBE0-D3(BJ)": 4.0, "r²SCAN-D4": 3.4, "ωB97M(2)": 2.3, "CCSD(T)": 4.5}, "spread_across_methods_in_powers_of_ten": 3.1, "in_ωB97M-V": {"set_by": "the products' parting", "ΔH_kJ_per_mol": 119, "log10_of_the_prefactor_of_exp(−ΔH/RT)_per_s": 18.7}}, "300 °C": {"log10_of_the_rate_per_s": {"ωB97M-V": 7.8, "PBE0-D3(BJ)": 6.6, "r²SCAN-D4": 6.0, "ωB97M(2)": 5.2, "CCSD(T)": 6.9}, "spread_across_methods_in_powers_of_ten": 2.6, "in_ωB97M-V": {"set_by": "the products' parting", "ΔH_kJ_per_mol": 119, "log10_of_the_prefactor_of_exp(−ΔH/RT)_per_s": 18.6}}, "400 °C": {"log10_of_the_rate_per_s": {"ωB97M-V": 9.4, "PBE0-D3(BJ)": 8.3, "r²SCAN-D4": 7.9, "ωB97M(2)": 7.2, "CCSD(T)": 8.6}, "spread_across_methods_in_powers_of_ten": 2.2, "in_ωB97M-V": {"set_by": "the products' parting", "ΔH_kJ_per_mol": 118, "log10_of_the_prefactor_of_exp(−ΔH/RT)_per_s": 18.5}}}, "species": [{"species": "MnI(CO)5", "name": "pentacarbonyliodomanganese", "formula": "C5IMnO5", "spin": "singlet", "spins_tried": ["singlet", "triplet", "quintet"], "starts_relaxed": {"by the learned potential": 26, "by DFT, until clearly higher": 3}, "in_PBE0-D3(BJ)": {"bonds_to_the_centre": [{"ligand": "I", "count": 1, "distances_Å": {"Mn–I": 2.684}, "bond_order": 0.43, "relaxed_force_constant_N_per_m": 124, "ligand's_intrinsic_charge_e": -0.35}, {"ligand": "CO", "count": 4, "distances_Å": {"Mn–C": 1.853}, "bond_order": 0.71, "relaxed_force_constant_N_per_m": 234, "ligand's_intrinsic_charge_e": -0.01}, {"ligand": "CO", "count": 1, "distances_Å": {"Mn–C": 1.795}, "bond_order": 0.91, "relaxed_force_constant_N_per_m": 305, "ligand's_intrinsic_charge_e": -0.05}], "angles_degrees": {"C–Mn–C": [90, 94, 172], "C–Mn–I": [86, 180]}, "centre's_charge_e": {"intrinsic": 0.43, "Bader": 0.98}, "dipole_moment_D": 2.76, "highest_filled_level_eV": -6.99, "orbital_gap_eV": 4.75, "zero_point_energy_kJ_per_mol": 117.5, "entropy_at_298_K_J_per_mol_K": 476, "strongest_harmonic_infrared_bands_[cm⁻¹,km/mol]": [[465, 49], [691, 494], [2118, 824], [2151, 2544], [2224, 164]], "atoms_Å": "Mn 0.000 0.000 0.000; I -1.800 -1.941 -0.441; C 1.109 -0.956 -1.136; O 1.781 -1.544 -1.830; C 1.204 1.298 0.295; O 1.967 2.121 0.482; C -1.290 0.761 1.092; O -2.081 1.221 1.757; C 0.574 -1.041 1.421; O 0.920 -1.682 2.287; C -0.755 0.847 -1.466; O -1.220 1.358 -2.361"}}, {"species": "MnI(CO)4", "name": "tetracarbonyliodomanganese", "formula": "C4IMnO4", "spin": "singlet", "spins_tried": ["singlet", "triplet", "quintet"], "starts_relaxed": {"by the learned potential": 40, "by DFT, until clearly higher": 3}, "in_PBE0-D3(BJ)": {"bonds_to_the_centre": [{"ligand": "I", "count": 1, "distances_Å": {"Mn–I": 2.538}, "bond_order": 0.61, "relaxed_force_constant_N_per_m": 144, "ligand's_intrinsic_charge_e": -0.34}, {"ligand": "CO", "count": 2, "distances_Å": {"Mn–C": 1.855}, "bond_order": 0.72, "relaxed_force_constant_N_per_m": 219, "ligand's_intrinsic_charge_e": -0.03}, {"ligand": "CO", "count": 2, "distances_Å": {"Mn–C": 1.788}, "bond_order": 0.97, "relaxed_force_constant_N_per_m": 288, "ligand's_intrinsic_charge_e": -0.05}], "angles_degrees": {"C–Mn–C": [91, 92, 174], "C–Mn–I": [87, 135]}, "centre's_charge_e": {"intrinsic": 0.49, "Bader": 0.99}, "dipole_moment_D": 1.34, "highest_filled_level_eV": -7.12, "orbital_gap_eV": 3.59, "zero_point_energy_kJ_per_mol": 93.4, "entropy_at_298_K_J_per_mol_K": 447, "strongest_harmonic_infrared_bands_[cm⁻¹,km/mol]": [[709, 80], [2098, 971], [2122, 570], [2140, 1359], [2202, 239]], "atoms_Å": "Mn 0.000 0.000 0.000; I -1.853 -0.569 -1.639; C 1.159 -0.850 -1.173; O 1.882 -1.364 -1.875; C 1.112 1.384 0.204; O 1.806 2.281 0.307; C -1.307 0.804 1.041; O -2.090 1.300 1.691; C 0.718 -0.824 1.415; O 1.153 -1.374 2.311"}}, {"species": "CO", "name": "carbon monoxide", "formula": "CO", "smiles": "[C-]#[O+]", "spin": "singlet"}], "run_times": ["search over shapes, conformers and spins, with the learned potential OrbMol-v2, 3 runs (2 to 12 atoms): 11 to 91 s each on 4 vCPUs (AMD EPYC, Intel Xeon).", "PBE0-D3(BJ) relaxations and vibrations, in the DFT code, 2 runs (10 to 12 atoms): 1,949 to 2,189 s each on 8 vCPUs (AMD EPYC).", "single points in four functionals, with PBE0's charges and bond orders, in the DFT code, 2 runs (10 to 12 atoms): 351 to 870 s each on 8 vCPUs (AMD EPYC).", "PBE0-D3(BJ) relaxations and vibrations, in the DFT code (2 atoms): 6 s on 4 vCPUs (AMD EPYC).", "single points in four functionals, with PBE0's charges and bond orders, in the DFT code (2 atoms): 9 s on 4 vCPUs (AMD EPYC).", "PBE0 single points without and with spin–orbit coupling, in the DFT code (12 atoms): 35 s on 8 vCPUs (AMD EPYC).", "CCSD(T) in a triple-zeta basis, and MP2 in a quadruple-zeta one, in the DFT code, 2 runs (10 to 12 atoms): 632 to 1,246 s each on 16 vCPUs (AMD EPYC).", "PBE0 single points without and with spin–orbit coupling, in the DFT code, 2 runs (2 to 10 atoms): 3 to 93 s each on 4 vCPUs (AMD EPYC).", "CCSD(T) in a triple-zeta basis, and MP2 in a quadruple-zeta one, in the DFT code (2 atoms): 3 s on 4 vCPUs (AMD EPYC).", "PBE0-D3(BJ) single points of the two unrelaxed fragments, in the DFT code (10 atoms): 146 s on 4 vCPUs (AMD EPYC)."]}